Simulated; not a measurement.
{"series": "dissociative adsorption, as the site changes (reaction: SnH₄(g) → SnH₃* + H*; crystal: Si; face: (001)-2×1; cover of the other sites: H)", "what_changes": "the site", "about": "These values are gathered from the members' own records, and the series may have further members that aren't given here. A pair of members is compared in the methods that have both. The methods disagree on it if two put it in opposite orders, each by more than any stated margin, and it's otherwise too close to tell if one is within that margin. Signs are counted likewise. A percentage is null where the mean size is within the margin. Agreement between methods doesn't show that they're right.", "quantities": [{"quantity": "the adsorption energy, in eV", "methods_and_checks": [{"for": ["at neighbouring atoms of two dimers in one row (bare Si and bare Si)"], "about": "Plane-wave PAW DFT on slabs in the DFT code, with no zero-point terms. A learned potential proposed the structures, r²SCAN+rVV10 converged them, and any other method is a single point on those. This sort of step missed our check against measurements. Against 3 measured activation energies of hydrides' and HCl's sticking on Si(001) and Ge(001), with zero-point terms added and the lowest of our mechanisms for each, r²SCAN+rVV10 was off by 0.33 eV on average (98% of their mean size), and too low in each. On the same structures the error was 0.26 eV (77%) in HSE06-D3(BJ), 0.21 eV (62%) in rev-vdW-DF2, 0.19 eV (57%) in RPBE. An apparent activation energy of sticking is only a rough measure of the saddle's energy from the gas. RPBE has no dispersion term, so can put a state that dispersion binds, as it does a large adsorbed molecule, far too high. The methods' agreement is therefore also counted without it."}, {"for": ["at the two atoms of one dimer (bare Si and bare Si)"], "about": "Plane-wave PAW DFT on slabs in the DFT code, with no zero-point terms. A learned potential proposed the structures, r²SCAN+rVV10 converged them, and any other method is a single point on those. This sort of step missed our check against measurements. Against 3 measured activation energies of hydrides' and HCl's sticking on Si(001) and Ge(001), with zero-point terms added and the lowest of our mechanisms for each, r²SCAN+rVV10 was off by 0.33 eV on average (98% of their mean size), and too low in each. On the same structures the error was 0.26 eV (77%) in HSE06-D3(BJ), 0.21 eV (62%) in rev-vdW-DF2, 0.19 eV (57%) in RPBE. An apparent activation energy of sticking is only a rough measure of the saddle's energy from the gas. RPBE has no dispersion term, so can put a state that dispersion binds, as it does a large adsorbed molecule, far too high. The methods' agreement is therefore also counted without it. A value “on a cluster” is a hybrid's on the slab, corrected to the named method on a cluster that is cut from it, and so isn't independent of that hybrid's."}], "members": [{"member": "at neighbouring atoms of two dimers in one row (bare Si and bare Si)", "r²SCAN+rVV10": -0.44, "HSE06-D3(BJ)": -0.62, "rev-vdW-DF2": -0.58, "RPBE": 0.06}, {"member": "at the two atoms of one dimer (bare Si and bare Si)", "note": "Its own record lists a doubt.", "r²SCAN+rVV10": -0.55, "CCSD(T) on a cluster": -0.52, "HSE06-D3(BJ)": -0.68, "rev-vdW-DF2": -0.49, "RPBE": -0.1, "ωB97M-V on a cluster": -0.6}], "agreement": {"margin": 0.03, "all methods but RPBE and CCSD(T) on a cluster and ωB97M-V on a cluster": {"on_each_member's_sign": {"agree": 2, "disagree": 0}, "on_each_pair's_order": {"agree": 0, "disagree": 1}}, "all methods": {"on_each_member's_sign": {"agree": 1, "disagree": 1}, "on_each_pair's_order": {"agree": 0, "disagree": 1}}, "HSE06-D3(BJ) against r²SCAN+rVV10": {"on_each_member's_sign": {"agree": 2, "disagree": 0}, "on_each_pair's_order": {"agree": 1, "disagree": 0}, "mean_difference": -0.155, "mean_absolute_difference_as_percent_of_the_mean_size": 31.3, "mean_absolute_difference_in_changes_between_members_as_percent_of_their_mean_size": 45.5}, "rev-vdW-DF2 against r²SCAN+rVV10": {"on_each_member's_sign": {"agree": 2, "disagree": 0}, "on_each_pair's_order": {"agree": 0, "disagree": 1}, "mean_difference": -0.04, "mean_absolute_difference_as_percent_of_the_mean_size": 20.2, "mean_absolute_difference_in_changes_between_members_as_percent_of_their_mean_size": 181.8}, "RPBE against r²SCAN+rVV10": {"on_each_member's_sign": {"agree": 1, "disagree": 1}, "on_each_pair's_order": {"agree": 1, "disagree": 0}, "mean_difference": 0.475, "mean_absolute_difference_as_percent_of_the_mean_size": 96.0, "mean_absolute_difference_in_changes_between_members_as_percent_of_their_mean_size": 45.5}}}, {"quantity": "the reaction energy, in eV", "methods_and_checks": [{"for": ["at neighbouring atoms of two dimers in one row (bare Si and bare Si)"], "about": "Plane-wave PAW DFT on slabs in the DFT code, with no zero-point terms. A learned potential proposed the structures, r²SCAN+rVV10 converged them, and any other method is a single point on those. This sort of step missed our check against measurements. Against 3 measured activation energies of hydrides' and HCl's sticking on Si(001) and Ge(001), with zero-point terms added and the lowest of our mechanisms for each, r²SCAN+rVV10 was off by 0.33 eV on average (98% of their mean size), and too low in each. On the same structures the error was 0.26 eV (77%) in HSE06-D3(BJ), 0.21 eV (62%) in rev-vdW-DF2, 0.19 eV (57%) in RPBE. An apparent activation energy of sticking is only a rough measure of the saddle's energy from the gas. RPBE has no dispersion term, so can put a state that dispersion binds, as it does a large adsorbed molecule, far too high. The methods' agreement is therefore also counted without it."}, {"for": ["at the two atoms of one dimer (bare Si and bare Si)"], "about": "Plane-wave PAW DFT on slabs in the DFT code, with no zero-point terms. A learned potential proposed the structures, r²SCAN+rVV10 converged them, and any other method is a single point on those. This sort of step missed our check against measurements. Against 3 measured activation energies of hydrides' and HCl's sticking on Si(001) and Ge(001), with zero-point terms added and the lowest of our mechanisms for each, r²SCAN+rVV10 was off by 0.33 eV on average (98% of their mean size), and too low in each. On the same structures the error was 0.26 eV (77%) in HSE06-D3(BJ), 0.21 eV (62%) in rev-vdW-DF2, 0.19 eV (57%) in RPBE. An apparent activation energy of sticking is only a rough measure of the saddle's energy from the gas. RPBE has no dispersion term, so can put a state that dispersion binds, as it does a large adsorbed molecule, far too high. The methods' agreement is therefore also counted without it. A value “on a cluster” is a hybrid's on the slab, corrected to the named method on a cluster that is cut from it, and so isn't independent of that hybrid's."}], "members": [{"member": "at neighbouring atoms of two dimers in one row (bare Si and bare Si)", "r²SCAN+rVV10": -2.79, "HSE06-D3(BJ)": -2.95, "rev-vdW-DF2": -2.75, "RPBE": -2.32}, {"member": "at the two atoms of one dimer (bare Si and bare Si)", "note": "Its own record lists a doubt.", "r²SCAN+rVV10": -2.71, "CCSD(T) on a cluster": -2.76, "HSE06-D3(BJ)": -2.82, "rev-vdW-DF2": -2.48, "RPBE": -2.07, "ωB97M-V on a cluster": -2.79}], "agreement": {"margin": 0.03, "all methods but RPBE and CCSD(T) on a cluster and ωB97M-V on a cluster": {"on_each_member's_sign": {"agree": 2, "disagree": 0}, "on_each_pair's_order": {"agree": 1, "disagree": 0}}, "all methods": {"on_each_member's_sign": {"agree": 2, "disagree": 0}, "on_each_pair's_order": {"agree": 1, "disagree": 0}}, "HSE06-D3(BJ) against r²SCAN+rVV10": {"on_each_member's_sign": {"agree": 2, "disagree": 0}, "on_each_pair's_order": {"agree": 1, "disagree": 0}, "mean_difference": -0.135, "mean_absolute_difference_as_percent_of_the_mean_size": 4.9, "mean_absolute_difference_in_changes_between_members_as_percent_of_their_mean_size": 62.5}, "rev-vdW-DF2 against r²SCAN+rVV10": {"on_each_member's_sign": {"agree": 2, "disagree": 0}, "on_each_pair's_order": {"agree": 1, "disagree": 0}, "mean_difference": 0.135, "mean_absolute_difference_as_percent_of_the_mean_size": 4.9, "mean_absolute_difference_in_changes_between_members_as_percent_of_their_mean_size": 237.5}, "RPBE against r²SCAN+rVV10": {"on_each_member's_sign": {"agree": 2, "disagree": 0}, "on_each_pair's_order": {"agree": 1, "disagree": 0}, "mean_difference": 0.555, "mean_absolute_difference_as_percent_of_the_mean_size": 20.2, "mean_absolute_difference_in_changes_between_members_as_percent_of_their_mean_size": 212.5}}}]}